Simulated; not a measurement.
{"formula": "Mn2CoGaN", "space_group": "C2/m", "property": "orbital make-up of the electronic states", "method": {"name": "r²SCAN, with Löwdin's projections of the states", "program": "our DFT code", "known_error": "In our tests on 61 crystals, our DFT code and VASP agreed within 0.05 eV on a centre and 1 point on a share nine times in ten, but another choice of orbitals often changes a share by 10 to 60% of itself, and typically moves a centre by 0.1 eV, or by 0.3 for an early metal's d and 0.7 for a metal's p."}, "notes": ["Our DFT code projects the states on free atoms' orbitals, made orthogonal by Löwdin's method, and our own script averages over energy, so counts and shares are approximate.", "A shell's centre is the mean energy of the middle 80% of its filled states, over all its element's atoms, and its marks are the means around their 10% and 90% points. Its count includes its share of the bonds, so a formally empty shell has one too.", "What a shell has below the lowest energy that is counted, as in the 2s bands of N, O and F, is left out, so its count can be short.", "Energies are from the Fermi level, and states are counted down to −12 eV, or −17 for Ga 4s. A shell may have gaps between its marks, so its centre is a mean and needn't be a level. Weight in a distant band can pull a mark far out, and the centre too.", "Densities of states are of both spins, and are converged to about 5%, except beside narrow peaks and in dips. Those at the Fermi level are averaged over about 0.1 eV, so beside a steep edge they take in its tail.", "The rest of the states lies in shells that aren't named, such as most elements' outer s, or in no orbital, as between the atoms. Most metals' empty p shells aren't projected on, so their neighbours' counts and shares take in part of that weight.", "The remaining notes are on the crystal's structure and ground state.", "A non-collinear magnetic order, of which none was calculated, may be lower.", "r²SCAN can give a metal moments that are too large, or that the real one lacks, and can choose the wrong order."], "caution": "The crystal's structure or ground state is in some doubt; see the notes after the results.", "structure": {"cell": {"a": 5.546, "b": 5.507, "c": 3.864, "beta": 93.53}, "sites": [["Mn", "4e", 0.25, 0.25, 0], ["Co", "2c", 0, 0, 0.5], ["Ga", "2d", 0, 0.5, 0.5], ["N", "2a", 0, 0, 0]], "relaxed_in": "r²SCAN", "starting_structure": "a calculated one from the Alexandria database"}, "values": {"filled_shells": {"Mn 3d": {"electrons_per_atom": 5.6, "centre_eV": -2.91, "lower_mark_eV": -5.8, "upper_mark_eV": -0.9}, "Co 3d": {"electrons_per_atom": 7.8, "centre_eV": -2.1, "lower_mark_eV": -4.8, "upper_mark_eV": -0.5}, "Ga 4s": {"electrons_per_atom": 1.4, "centre_eV": -7.35, "lower_mark_eV": -9.1, "upper_mark_eV": -2.8}, "Ga 4p": {"electrons_per_atom": 2.7, "centre_eV": -3.39, "lower_mark_eV": -6.6, "upper_mark_eV": -0.9}, "N 2p": {"electrons_per_atom": 4.3, "centre_eV": -6.37, "lower_mark_eV": -8.2, "upper_mark_eV": -2.8}}, "states_at_the_fermi_level_per_eV_per_atom": 0.32, "mean_states_per_eV_per_atom_in_ranges_from_the_fermi_level": {"−1.5 to 0 eV": 0.82, "−0.3 to 0 eV": 0.53, "0 to 0.3 eV": 0.32, "0 to 1.5 eV": 0.48}, "shares_at_the_fermi_level_percent": {"Mn 3d": 40, "Co 3d": 38, "Ga 4p": 10, "N 2p": 6, "Ga 4s": 1, "the rest": 6}, "states_at_the_fermi_level_per_eV_per_atom_of_its_element": {"Mn 3d": 0.31, "Co 3d": 0.6, "Ga 4s": 0.019, "Ga 4p": 0.16, "N 2p": 0.091}}, "ground_state": {"method": "r²SCAN", "program": "our DFT code", "energy_above_hull_meV_per_atom": 131, "magnetic_order": "antiferromagnetic"}, "notes_on_the_results": {"notes": ["Within 1.5 eV of the Fermi level the density of states, per eV and atom and averaged over about 0.1 eV, is highest (1.13) at the lower end of that range. Within 1.5 eV of the Fermi level it is lowest (0.31) at +0.05 eV.", "The remaining notes are on the crystal's structure and ground state.", "The crystal's relaxation began in space group P4/mmm with 5 atoms in the primitive cell, and didn't keep that symmetry.", "Against the structure on which the magnetic orders were first compared, the lowest one's relaxation strains the crystal by up to 4.2%."]}, "run_times": {"this_property": ["Our DFT code, r²SCAN single point with density of states (10 atoms, 8×8×8 k-mesh, 3,150-point k-mesh for the density of states, spin-polarised): 1.8 min on 16 vCPUs (AMD EPYC)."]}}